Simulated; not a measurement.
{"stack_from_the_bottom_up": "Ru(0001) | 7 atomic planes of N-terminated TiN(111) | Rh(111)", "subject": "The electrical resistance and the adhesion of a thin crystalline layer between two conductors, as at the floor of a via in a chip's wiring.", "series": ["Ru(0001) | 7 atomic planes of N-terminated TiN(111) | another conductor (what changes is that conductor, and with it the match of the lattices)", "Rh(111) | 7 atomic planes of N-terminated TiN(111) | another conductor (what changes is that conductor, and with it the match of the lattices)", "Films of N-terminated TiN(111) between Ru(0001) and Rh(111) (what changes is the film's thickness)", "Liners between Ru(0001) and Rh(111) (what changes is the liner, which is one sheet, a film of about 1 nm, or a few such films)"], "method": {"structure": "Plane-wave PAW r²SCAN in our DFT code, at 0 K, with a smooth cutoff centred on 510 eV and no spin–orbit coupling. The slab has 139 atoms and 56 Å², with vacuum beyond it and a dipole correction. Its crystals share one plane lattice, at which each bulk was relaxed along the normal. Each lead's outer planes keep that bulk's spacing, and the upper ones move as one block. The rest was relaxed with 16 k-points in the plane and 0.2 eV of Gaussian smearing, without spin.", "search": "The learned potentials PET-MAD-XS and PET-MAD proposed forms, in 360 relaxations and short anneals. Those varied each crystal's translation and twin, and the number of each lead's atoms at its face (by whole formula units), which come from or go to its bulk. 2 of 2 independent searches ended within 0.01 J/m² of PET-MAD's lowest. r²SCAN relaxed 7 forms, and the lowest that kept both leads' crystals whole is given. The faces, their terminations and orientation, and the repeat were chosen, and not searched. The interfaces were kept sharp, so mixing and reaction weren't tried.", "resistance": "Landauer transmission at zero bias between two semi-infinite perfect crystals, from plane-wave PAW DFT in our DFT code, in r²SCAN, PBEsol and LAK (the meta-GGA of Lebeda, Aschebrock and Kümmel), all on one structure. The junction's potential comes from a slab of 229 atoms, with about 15 Å or more of each crystal, k-points that span 38 Å or more, a Gaussian smearing of 0.1 eV and no search for lower electronic states. Each crystal's potential comes from a bulk run of its own. The plane waves fade out smoothly around 510 eV in r²SCAN, 480 eV in PBEsol and 570 eV in LAK. The conductance per area, G, is averaged over the electrons' energies at 300 K, with the atoms at rest, and is summed over 100 inequivalent k-points in r²SCAN, on a fixed mesh of 14×14. With G₁ and G₂ the perfect crystals' ballistic conductances, the specific resistance is 1/G − (1/G₁ + 1/G₂)/2, a formula that takes the arriving electrons' directions to be randomised. 1 fΩ m² is 10⁻¹⁵ Ω m².", "adhesion": "The work of adhesion parts two materials. A bare lead is left with a perfect, pure face, for which any atoms come from or go to its bulk, and a film stays on its other side. Each half keeps the stack's plane lattice, and was shaken and relaxed by r²SCAN, with no search for reconstructions. The energies are single points with 28 k-points and 0.15 eV of smearing, extrapolated to none, each with a search for lower electronic states, which tries other magnetic orders in r²SCAN only. PBEsol and RPBE use r²SCAN's structures, scaled evenly to their own mean volume of the two leads."}, "checks_and_errors": {"resistance": "This method missed its lab check. On sharp joins of 27 pairs of elemental metals, the main method differed from the resistances measured in cold, mostly sputtered multilayers by a factor of 1.8 on average, with 16 too high, and several off by over threefold. A magnet counted by a quarter of the sum of its two spins' resistances. Without the 4 pairs that mix most in those samples the mean factor was 1.6. Where two pairs' measurements differ by over 75%, it ordered them rightly 83% of the time. Through a layer of h-BN it was many orders of magnitude under the one measurement, whose transferred sheet may not have been in clean contact. We found no usable measurement for a conducting liner, a residue or a compound's join. As a second code, SIESTA with TBtrans repeated 88 of our smaller junctions in PBEsol, on the same structures and by the same formula. Of those, 53 had a liner or residue, and 81 were drawn at random. It gave no result on 2 more. It hadn't finished 2 more. Our DFT code's whole resistance differed from SIESTA's by a median 1.9%, and by at most 17%.", "adhesion": "Works of adhesion missed our lab check, on 12 similar pairs, nearly all with Cu. Clean cells at 0 K differed from the measurements, most of which were made hot, by 99% of their size on average (10 too high).", "our_tests_of_these_stacks": "In 12 stacks, longer leads with refined k-points moved the resistance by under 4%, but by 9% through graphene. In eight, denser k-points moved the work by under 1%. Relaxing 4 Å more of each lead moved the work by up to 3%, and the resistance by up to 4% in six joins and by 5, 9 and 21% through three crystalline films. In 11 such stacks drawn at random, a search of twice the effort from another seed found a form over 0.01 J/m² lower once, by 0.08 J/m². The match matters more: Mo(001) | TiN(001) | Mo(001) had about three times the resistance and twice the adhesion with Mo[100] along TiN[110], atom for atom, as with their cube axes aligned, at 8:9 cells.", "limits": "The film has no vacancies or grain boundaries, and its atoms are at rest, so it lacks a real film's own resistivity, and its resistance needn't rise with its thickness. A real liner is often amorphous, off its formula or oxidised. A small repeat has no widely spaced misfit dislocations, and fixes the crystals' orientation and strain."}, "layers_in_r²SCAN": {"lower Ru": {"crystal": "hcp", "surface_cells": 9, "principal_strains_in_the_plane_percent": [-1.0, -1.0], "strain_along_the_normal_percent": 0.5}, "TiN": {"crystal": "rock salt", "surface_cells": 7, "principal_strains_in_the_plane_percent": [1.4, 1.4], "height_from_its_lowest_atom_to_its_highest_A": 7.33, "mean_and_largest_distance_of_an_atom_from_its_crystal's_site_A": [0.09, 0.25], "least_angle_between_its_closest_rows_of_metal_atoms_and_those_of_the_crystal_below_deg": 19}, "upper Rh": {"crystal": "fcc", "surface_cells": 9, "principal_strains_in_the_plane_percent": [-0.4, -0.4], "strain_along_the_normal_percent": 0.2, "least_angle_between_its_closest_rows_of_metal_atoms_and_those_of_the_crystal_below_deg": 19}, "atoms_added_to_the_lower_and_the_upper_lead's_perfect_face": [0, 0]}, "resistance": {"by_method": {"r²SCAN": {"specific_resistance_fOhm_m2": 2.11, "conductance_per_fOhm_m2": 0.3799, "perfect_crystal's_ballistic_conductance_per_fOhm_m2": {"lower Ru": 1.72, "upper Rh": 2.19}, "percent_of_channels_reflected": {"lower Ru": 77.9, "upper Rh": 82.7}, "percent_that_must_reflect_for_want_of_a_channel_at_the_same_wavevector_of_this_cell": {"lower Ru": 1.0, "upper Rh": 22.0}, "change_in_the_resistance_on_every_other_k_point_percent": -0.2}, "PBEsol": {"specific_resistance_fOhm_m2": 1.94, "conductance_per_fOhm_m2": 0.407, "perfect_crystal's_ballistic_conductance_per_fOhm_m2": {"lower Ru": 1.71, "upper Rh": 2.18}, "percent_of_channels_reflected": {"lower Ru": 76.2, "upper Rh": 81.4}, "percent_that_must_reflect_for_want_of_a_channel_at_the_same_wavevector_of_this_cell": {"lower Ru": 0.0, "upper Rh": 22.0}, "change_in_the_resistance_on_every_other_k_point_percent": 0.2}, "LAK": {"specific_resistance_fOhm_m2": 2.23, "conductance_per_fOhm_m2": 0.3649, "perfect_crystal's_ballistic_conductance_per_fOhm_m2": {"lower Ru": 1.73, "upper Rh": 2.23}, "percent_of_channels_reflected": {"lower Ru": 79.0, "upper Rh": 83.6}, "percent_that_must_reflect_for_want_of_a_channel_at_the_same_wavevector_of_this_cell": {"lower Ru": 1.0, "upper Rh": 23.0}, "change_in_the_resistance_on_every_other_k_point_percent": -0.2}}, "range_across_methods_as_percent_of_their_mean": 14.0, "what_it_adds_to_a_via_of_10_by_10_nm_in_r²SCAN_ohm": 21.1}, "adhesion": {"lower Ru | TiN": {"work_of_adhesion_J_m2": {"r²SCAN": 2.55, "PBEsol": 3.23, "RPBE": 1.81}, "work_functions_of_the_parted_faces_in_r²SCAN_eV": {"lower half": 5.0, "upper half": 6.51}}, "TiN | upper Rh": {"work_of_adhesion_J_m2": {"r²SCAN": 2.03, "PBEsol": 2.55, "RPBE": 1.26}, "work_functions_of_the_parted_faces_in_r²SCAN_eV": {"lower half": 6.59, "upper half": 5.15}}}, "other_low_forms": [{"r²SCAN_energy_over_the_given_form_J_m2": 0.01, "r²SCAN_specific_resistance_fOhm_m2": 2.09}], "with_copper_for_comparison": {"Cu(111) | 7 atomic planes of N-terminated TiN(111) | Cu(111)": {"specific_resistance_fOhm_m2": {"r²SCAN": 2.62, "PBEsol": 2.2, "LAK": 2.89}, "work_of_adhesion_J_m2": {"r²SCAN": 1.85, "PBEsol": 2.19, "RPBE": 0.94}}}, "bonds_and_charges_in_r²SCAN": {"lower Ru | TiN": {"spacing_of_the_two_first_layers_A": 1.77, "their_ranges_of_heights_A": [0.14, 0.38], "pairs_of_the_two_materials": {"Ru-N": {"shortest_A": 2.0, "within_2.59_A": {"per_nm2": 21.5, "mean_A": 2.11}}, "Ru-Ti": {"shortest_A": 2.83, "within_3.48_A": {"per_nm2": 26.9, "mean_A": 3.12}}}, "atoms_at_the_interface": {"lower Ru": {"Ru": {"atoms": 9, "mean_bader_charge_e": 0.27, "mean_hirshfeld_moment_muB": 0.0}}, "TiN": {"N": {"atoms": 7, "mean_bader_charge_e": -1.46, "mean_hirshfeld_moment_muB": 0.0}}}}, "TiN | upper Rh": {"spacing_of_the_two_first_layers_A": 1.82, "their_ranges_of_heights_A": [0.18, 0.08], "pairs_of_the_two_materials": {"N-Rh": {"shortest_A": 1.99, "within_2.56_A": {"per_nm2": 21.5, "mean_A": 2.17}}, "Ti-Rh": {"shortest_A": 2.82, "within_3.44_A": {"per_nm2": 25.1, "mean_A": 3.07}}}, "atoms_at_the_interface": {"TiN": {"N": {"atoms": 7, "mean_bader_charge_e": -1.41, "mean_hirshfeld_moment_muB": 0.0}}, "upper Rh": {"Rh": {"atoms": 9, "mean_bader_charge_e": 0.19, "mean_hirshfeld_moment_muB": -0.01}}}}, "the leads' deeper relaxed planes": {"lower Ru": {"Ru": {"atoms": 18, "mean_bader_charge_e": 0.01, "mean_hirshfeld_moment_muB": 0.0}}, "upper Rh": {"Rh": {"atoms": 18, "mean_bader_charge_e": 0.01, "mean_hirshfeld_moment_muB": -0.05}}}, "net_bader_charge_e_per_nm2": {"lower Ru": 4.6, "TiN": -7.9, "upper Rh": 3.3}}, "notes": ["r²SCAN found moments of up to 0.3 μB in the stack, 0.3 μB in the upper half of cut 1 and 0.4 μB in the upper half of cut 2, counting the slab's far faces. The other methods' single points lost them, so those moments may be an artefact of r²SCAN."], "structure": {"about": "The relaxed slab. Its first 18 atoms and its next 18 are perfect crystal, which the lower and the upper lead continue.", "cell_A": [[8.0311, 0.0, 0.0], [-4.0156, 6.9552, 0.0], [0.0, 0.0, 41.0]], "atoms_A": [["Ru", 0.0, 0.0, 8.643], ["Ru", -1.339, 2.318, 8.643], ["Ru", -2.677, 4.637, 8.643], ["Ru", 2.677, 0.0, 8.643], ["Ru", 1.339, 2.318, 8.643], ["Ru", 0.0, 4.637, 8.643], ["Ru", 5.354, 0.0, 8.643], ["Ru", 4.016, 2.318, 8.643], ["Ru", 2.677, 4.637, 8.643], ["Ru", -2.677, 6.182, 6.5], ["Ru", 0.0, 1.546, 6.5], ["Ru", -1.339, 3.864, 6.5], ["Ru", 0.0, 6.182, 6.5], ["Ru", 2.677, 1.546, 6.5], ["Ru", 1.339, 3.864, 6.5], ["Ru", 2.677, 6.182, 6.5], ["Ru", 5.354, 1.546, 6.5], ["Ru", 4.016, 3.864, 6.5], ["Rh", -0.581, 6.079, 32.173], ["Rh", -3.258, 6.079, 32.173], ["Rh", 2.096, 6.079, 32.173], ["Rh", 4.773, 1.443, 32.173], ["Rh", 2.096, 1.443, 32.173], ["Rh", -0.581, 1.443, 32.173], ["Rh", -1.919, 3.761, 32.173], ["Rh", 3.435, 3.761, 32.173], ["Rh", 0.758, 3.761, 32.173], ["Rh", 0.758, 6.852, 34.372], ["Rh", -1.919, 6.852, 34.372], ["Rh", 3.435, 6.852, 34.372], ["Rh", 6.112, 2.215, 34.372], ["Rh", 3.435, 2.215, 34.372], ["Rh", 0.758, 2.215, 34.372], ["Rh", -0.581, 4.534, 34.372], ["Rh", 4.773, 4.534, 34.372], ["Rh", 2.096, 4.534, 34.372], ["Ru", -2.688, 6.247, 14.987], ["Ru", 0.024, 1.588, 15.003], ["Ru", -1.387, 3.868, 15.002], ["Ru", -0.049, 6.142, 14.987], ["Ru", 2.737, 1.526, 14.987], ["Ru", 1.32, 3.822, 15.125], ["Ru", 2.65, 6.221, 15.117], ["Ru", 5.378, 1.506, 15.002], ["Ru", 4.062, 3.867, 15.122], ["Ru", 3.992, 6.941, 12.94], ["Ru", -1.338, 2.321, 12.933], ["Ru", -2.682, 4.641, 12.942], ["Ru", 2.678, 0.002, 12.902], ["Ru", 1.344, 2.323, 12.942], ["Ru", 0.027, 4.625, 12.94], ["Ru", 5.353, -0.002, 12.941], ["Ru", 4.014, 2.348, 12.94], ["Ru", 2.676, 4.638, 12.931], ["Ru", -2.676, 6.188, 10.771], ["Ru", 0.001, 1.548, 10.79], ["Ru", -1.339, 3.869, 10.79], ["Ru", -0.002, 6.184, 10.77], ["Ru", 2.679, 1.546, 10.77], ["Ru", 1.345, 3.864, 10.782], ["Ru", 2.672, 6.181, 10.781], ["Ru", 5.354, 1.548, 10.789], ["Ru", 4.015, 3.873, 10.781], ["N", 2.68, 4.639, 16.552], ["N", -0.157, 5.656, 16.927], ["N", -3.054, 6.58, 16.927], ["N", 6.125, 0.603, 16.766], ["N", 3.201, 1.678, 16.93], ["N", 0.434, 2.687, 16.772], ["N", 5.488, 3.666, 16.77], ["Ti", 3.834, 3.303, 17.899], ["Ti", 0.937, 4.307, 17.901], ["Ti", -1.882, 5.3, 17.8], ["Ti", 3.248, 6.295, 17.88], ["Ti", 4.379, 0.366, 17.785], ["Ti", 1.51, 1.292, 17.807], ["Ti", -1.334, 2.316, 17.644], ["N", 4.383, 4.965, 19.127], ["N", 1.535, 5.944, 19.125], ["N", 2.675, 0.001, 19.15], ["N", -0.194, 1.004, 19.094], ["N", 4.978, 1.99, 19.091], ["N", 2.11, 2.994, 19.137], ["N", -0.768, 3.965, 19.094], ["Ti", 5.591, 3.646, 20.282], ["Ti", 2.688, 4.622, 20.371], ["Ti", -0.164, 5.672, 20.321], ["Ti", -3.077, 6.578, 20.32], ["Ti", 6.098, 0.679, 20.251], ["Ti", 3.204, 1.667, 20.348], ["Ti", 0.386, 2.641, 20.31], ["N", -1.91, 5.299, 21.483], ["N", 3.245, 6.309, 21.495], ["N", 4.409, 0.337, 21.498], ["N", 1.532, 1.333, 21.525], ["N", 6.686, 2.309, 21.483], ["N", 3.818, 3.313, 21.521], ["N", 0.956, 4.293, 21.519], ["Ti", -0.745, 4.008, 22.856], ["Ti", 4.416, 4.931, 22.878], ["Ti", 1.561, 5.986, 22.806], ["Ti", 2.645, 0.004, 22.86], ["Ti", -0.21, 1.006, 22.779], ["Ti", 4.974, 1.958, 22.781], ["Ti", 2.097, 2.983, 22.978], ["N", -0.182, 5.672, 23.709], ["N", -3.1, 6.61, 23.707], ["N", 6.119, 0.669, 23.881], ["N", 3.28, 1.621, 23.822], ["N", 0.33, 2.643, 23.821], ["N", 5.585, 3.613, 23.705], ["N", 2.696, 4.681, 23.822], ["Rh", 3.399, 3.834, 25.598], ["Rh", 0.719, 3.691, 25.598], ["Rh", -1.966, 3.764, 25.632], ["Rh", -3.222, 6.119, 25.632], ["Rh", 2.087, 6.064, 25.579], ["Rh", -0.555, 6.033, 25.632], ["Rh", 2.182, 1.442, 25.598], ["Rh", -0.553, 1.439, 25.555], ["Rh", 4.767, 1.462, 25.561], ["Rh", 4.772, 4.544, 27.808], ["Rh", 2.076, 4.546, 27.784], ["Rh", -0.583, 4.524, 27.807], ["Rh", -1.904, 6.853, 27.808], ["Rh", 3.436, 6.862, 27.795], ["Rh", 0.769, 6.852, 27.796], ["Rh", 3.46, 2.23, 27.783], ["Rh", 0.761, 2.189, 27.781], ["Rh", 6.111, 2.208, 27.794], ["Rh", -1.918, 5.306, 29.998], ["Rh", 3.438, 5.307, 30.0], ["Rh", 0.77, 5.303, 29.997], ["Rh", 3.437, 0.667, 30.0], ["Rh", 0.757, 0.679, 29.996], ["Rh", 6.114, 0.669, 29.999], ["Rh", 4.767, 2.98, 29.995], ["Rh", 2.097, 2.988, 29.997], ["Rh", -0.581, 2.989, 30.0]]}, "run_times": ["r²SCAN relaxation of a bulk crystal, in our DFT code, 3 runs (1 to 2 atoms): 5 to 8 s each on 8 vCPUs (AMD EPYC).", "r²SCAN relaxation of the bulk crystals on their common plane lattice, in our DFT code (2 atoms): 27 s on 16 vCPUs (AMD EPYC).", "search for the stack's forms with the learned potentials PET-MAD-XS and PET-MAD, 2 runs (139 atoms): 604 to 691 s each on 16 vCPUs (AMD EPYC).", "r²SCAN relaxation of the stack, in our DFT code, 7 runs (138 to 139 atoms): 479 to 3,290 s each on 16 vCPUs (AMD EPYC, Intel Xeon).", "r²SCAN single point of a strained bulk crystal, in our DFT code, 2 runs (1 to 2 atoms): 14 to 74 s each on 16 vCPUs (AMD EPYC, Intel Xeon).", "r²SCAN single point, in our DFT code, 2 runs (139 atoms): 4,435 to 7,158 s each on 32 vCPUs (Intel Xeon).", "r²SCAN relaxation of one of the parted halves, in our DFT code, 4 runs (45 to 94 atoms): 162 to 1,350 s each on 16 vCPUs (AMD EPYC, Intel Xeon).", "r²SCAN single point, in our DFT code, 4 runs (45 to 94 atoms): 1,296 to 3,439 s each on 16 vCPUs (AMD EPYC, Intel Xeon, Intel Xeon 6975P-C).", "PBEsol relaxation of a bulk crystal, in our DFT code, 2 runs (1 to 2 atoms): 5 to 10 s each on 8 vCPUs (AMD EPYC).", "PBEsol single point, in our DFT code, 2 runs (45 atoms): 227 to 318 s each on 16 vCPUs (AMD EPYC).", "RPBE relaxation of a bulk crystal, in our DFT code, 2 runs (1 to 2 atoms): 5 to 10 s each on 8 vCPUs (AMD EPYC).", "RPBE single point, in our DFT code, 3 runs (45 to 94 atoms): 259 to 907 s each on 16 vCPUs (AMD EPYC).", "PBEsol single point, in our DFT code, 2 runs (94 to 139 atoms): 24 to 33 s each on one H100.", "RPBE single point, in our DFT code, 2 runs (94 to 139 atoms): 32 to 52 s each on one H100.", "PBEsol single point, in our DFT code, in which at least one calculation stopped for want of memory: 440 s on 16 vCPUs (AMD EPYC).", "PBEsol single point, in our DFT code (94 atoms): 826 s on 32 vCPUs (AMD EPYC).", "r²SCAN transmission in our DFT code, 2 runs (229 atoms): 146 to 150 s each on one H100.", "PBEsol transmission in our DFT code (229 atoms): 115 s on one H100.", "LAK transmission in our DFT code (229 atoms): 143 s on one H100."]}